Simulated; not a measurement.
{"formula": "ZnGa2O4", "space_group": "Fd-3m", "property": "an insulator's quasiparticle gap, as photoemission measures it", "method": {"name": "G₀W₀, starting from the crystal as relaxed in r²SCAN", "program": "dft", "settings": {"start": "r²SCAN"}, "as_run": ["G₀W₀ from r²SCAN, by the DFT code, on the structure that r²SCAN relaxed in the DFT code, with the screening's full dependence on frequency and without spin–orbit coupling or phonons. G₀W₀'s gap includes the effect of the self-energy's off-diagonal terms."], "by_quantity": ["band gap, least direct gap: G₀W₀ from r²SCAN"], "in_general": "One step of many-body perturbation theory corrects a starting functional's band edges for screened exchange and correlation. Excitons, phonons and spin–orbit coupling, which usually lower absorption edges, are left out. Started from r²SCAN it averaged 0.1 eV above 24 simple solids' measured gaps, and started from HSE06 0.3, scattering by 0.2. Those tests extrapolated the basis, where this calculation takes the DFT code's correction for it, and their errors needn't hold where compact d or f levels form a band edge. None of these tests had the self-energy's off-diagonal terms. The DFT code calculates the quasiparticle levels. Our own scripts extrapolate them in k-points, apply the DFT code's correction for the incomplete basis and the effect of its off-diagonal terms, interpolate the corrections onto the crystal's denser bands, and for heavy atoms may estimate spin–orbit coupling from its effect in r²SCAN."}, "caution": "Some of these results are doubtful; see the notes after them.", "structure": {"origin_choice": 2, "cell": {"a": 8.328}, "sites": [["Zn", "8a", 0.125, 0.125, 0.125], ["Ga", "16d", 0.5, 0.5, 0.5], ["O", "32e", 0.2616, 0.2616, 0.2616]], "relaxed_in": "r²SCAN", "starting_structure": "a calculated one from the Materials Project"}, "values": {"band_gap_by_G₀W₀_from_r²SCAN_in_eV": 5.16, "least_direct_gap_by_G₀W₀_from_r²SCAN_in_eV": 5.35, "excess_of_the_least_direct_gap_over_the_band_gap_by_G₀W₀_from_r²SCAN_in_eV": 0.19}, "notes_on_the_results": {"notes": ["G₀W₀ from r²SCAN, by the DFT code, on the structure that r²SCAN relaxed in the DFT code, with the screening's full dependence on frequency and without spin–orbit coupling or phonons. G₀W₀'s gap includes the effect of the self-energy's off-diagonal terms.", "Band gap by G₀W₀: 5.16 eV, indirect, from a point near k = (0.5, 0.5, 0) to Γ. The least direct gap is 5.35 eV, at Γ. Here k is in the reciprocal axes of the conventional cell.", "In r²SCAN, G₀W₀'s two edge states lie 3.24 eV apart. With bare exact exchange in place of r²SCAN's exchange and correlation they would lie 13.1 eV apart, so screening and the bands' mixing together take back 7.9 eV. The quasiparticles' weights Z are 0.79 at the top and 0.85 at the bottom.", "Convergence: 64 k-points, with the screening and the empty bands cut off at 100 eV, give an unconverged 4.72 eV between the two states that form the edges once the basis is corrected, but before the bands mix. Extrapolating the mesh, from 16 and 64 points, changes that by 0.00 eV. The DFT code's own correction for the incomplete basis, taken from two further runs on that finer mesh, one without it and one with it and with the program's own choice of bands and screening cutoff, changes it by +0.52 eV. The self-energy's off-diagonal terms, which let the bands mix, are from one more run on that mesh, and change the gap by −0.08 eV. The numerical error is about ±0.25 eV, mostly from the basis. That error's share from the basis isn't measured for this crystal, but is taken as 40% of the correction, and at least 0.25 eV. That of the mixing isn't estimated, and is left out.", "Where r²SCAN mixes Zn's filled 3d levels into the valence top, the off-diagonal terms can undo part of that and raise the top, though no second code has checked by how much. The weights Z, the gaps between the same states and any remark on the bands' order are for the states before they mix. The compact d levels of Zn converge very slowly with the basis in GW, so where they form a band edge, the gap rests on the DFT code's correction for that basis, and may be off by a few tenths of an eV. But its accuracy isn't established for Zn, where the error may be larger. Spin–orbit coupling changes r²SCAN's gap by under 0.02 eV.", "The self-energy's off-diagonal terms, which G₀W₀ usually leaves out, are included here."], "on_the_method": {"caveats": ["Where r²SCAN mixes Zn's filled 3d levels into the valence top, the off-diagonal terms can undo part of that and raise the top, though no second code has checked by how much. The weights Z, the gaps between the same states and any remark on the bands' order are for the states before they mix. The compact d levels of Zn converge very slowly with the basis in GW, so where they form a band edge, the gap rests on the DFT code's correction for that basis, and may be off by a few tenths of an eV. But its accuracy isn't established for Zn, where the error may be larger.", "The self-energy's off-diagonal terms, which G₀W₀ usually leaves out, are included here.", "The numerical error is about ±0.25 eV, mostly from the basis. That error's share from the basis isn't measured for this crystal, but is taken as 40% of the correction, and at least 0.25 eV. That of the mixing isn't estimated, and is left out."], "uncertainty_of_the_calculation": {"band gap": "0.25 eV"}}}, "run_times": {"this_calculation": ["G₀W₀@r²SCAN quasiparticle energies with their ground state, 2 runs (14 atoms, 390 bands, 100 eV screening cutoff): 21 s (16 k-points) and 2.4 min (4×4×4 k-mesh) on 4 vCPUs (Intel Xeon).", "G₀W₀@r²SCAN quasiparticle energies without the basis correction, with their ground state (14 atoms, 4×4×4 k-mesh, 390 bands, 100 eV screening cutoff): 28 s on 4 vCPUs (Intel Xeon).", "G₀W₀@r²SCAN quasiparticle energies with the basis correction, with their ground state (14 atoms, 4×4×4 k-mesh, 276 bands, 100 eV screening cutoff): 29 s on 4 vCPUs (Intel Xeon).", "G₀W₀@r²SCAN quasiparticle energies with the basis correction and off-diagonal terms, with their ground state (14 atoms, 4×4×4 k-mesh, 276 bands, 100 eV screening cutoff): 49 s on 4 vCPUs (Intel Xeon).", "r²SCAN single point with band energies, 2 runs (14 atoms, 4×4×4 k-mesh): 2 s (bands at 4 k-points) and 3 s (bands at 2 k-points) on 4 vCPUs (Intel Xeon).", "r²SCAN+SOC single point with band energies (14 atoms, 4×4×4 k-mesh, with a search for the band edges over many further k-points): 44 s on 16 vCPUs (Intel Xeon).", "Together these used 30 vCPU-minutes."]}}